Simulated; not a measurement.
{"formula": "RbAgZrCl6", "space_group": "P-31c", "property": "relaxed structure and formation energy", "method": {"name": "r²SCAN+rVV10", "program": "dft"}, "notes": ["A learned potential took the relaxation's first steps, and DFT finished it. No distortion of lower symmetry was looked for, except any that an order of spins or orbitals brings, so the crystal may be unstable against one.", "The hull is built from a list of measured and predicted phases of these elements, in the same method. Most of those were relaxed by a learned potential and then loosely by DFT, which in a few left the potential's cell as it was.", "In our tests the cohesive energies of 22 transition metals missed by 0.4 eV per atom on average, and a compound carries its elements' errors in proportion.", "Our list of phases has no other structure of this formula, so none was compared.", "r²SCAN+rVV10 puts Cu's and Ag's filled d levels too high, so such a compound's gap is typically 1 to 2 eV too narrow, and can close."], "structure": {"cell": {"a": 6.884, "c": 13.499}, "sites": [["Rb", "2b", 0, 0, 0], ["Ag", "2c", "1/3", "2/3", 0.25], ["Zr", "2d", "2/3", "1/3", 0.25], ["Cl", "12i", 0.0286, 0.3892, 0.6424]], "relaxed_in": "r²SCAN+rVV10", "before_relaxation": {"source": "a calculated one from the Alexandria database", "space_group": "P-31c", "cell": {"a": 7.024, "c": 14.076}, "sites": [["Rb", "2b", 0, 0, 0], ["Ag", "2c", "1/3", "2/3", 0.25], ["Zr", "2d", "2/3", "1/3", 0.25], ["Cl", "12i", 0.0319, 0.3915, 0.6464]]}}, "values": {"formation_energy_eV_per_atom": -1.881, "energy_above_hull_meV_per_atom": 46, "cohesive_energy_eV_per_atom": 3.86, "band_gap_eV": 2.72, "gap_is_direct": true, "least_direct_gap_eV": 2.72, "density_g_per_cm3": 2.98, "volume_Å3_per_atom": 30.78, "magnetic_order": "none", "dimensions_of_bonding": 3, "is_polar": false, "nearest_neighbours_Å": {"Zr–Cl": 2.48, "Ag–Cl": 2.74, "Rb–Cl": 3.22}, "neighbours": {"Rb": "6 Cl at 3.22 Å [RbCl₆ octahedron]", "Ag": "6 Cl at 2.74 Å [AgCl₆ octahedron, angles 76 to 96°]", "Zr": "6 Cl at 2.48 Å [ZrCl₆ octahedron, angles 86 to 96°]", "Cl": "1 Zr at 2.48 Å, 1 Ag at 2.74 Å (Zr–Cl–Ag 99°) and 1 Rb at 3.22 Å"}, "shortest_distances_of_other_pairs_Å": {"Ag–Zr": 3.97}, "lowest_mixture_of_other_formulas": [{"formula": "Ag2ZrCl6", "space_group": "P2_1/c", "share_of_atoms": 0.5, "formation_energy_eV_per_atom": -1.506, "structure_is_from": "Alexandria"}, {"formula": "Rb2ZrCl6", "space_group": "Fm-3m", "share_of_atoms": 0.5, "formation_energy_eV_per_atom": -2.348, "structure_is_from": "the Materials Project"}], "energy_above_that_mixture_meV_per_atom": 46}, "notes_on_the_results": {"notes": ["Through its 6 Cl, Ag shares edges with 3 Zr. Through its 6 Cl, Zr shares edges with 3 Ag. That count leaves out Rb.", "The formation energy is relative to bcc Rb, fcc Ag, ω-Zr (lower in r²SCAN+rVV10 than its usual form) and Cl₂ molecules.", "No moments survive from a start with parallel spins.", "The band gap is direct, at Γ."], "on_the_method": {"known_error": "On compounds with a large volume per atom in our tests, it missed measured formation enthalpies by 0.06 eV per atom and volumes by 1.7% on average. Its competing phases and elements may have used any of our builds. Put on one zero, their energies agreed within 0.13 meV per atom in nine of ten, but about one magnetic run in fifty ended in another state."}}, "run_times": {"relaxation_and_ground_state": ["The learned potential PET-MAD, first guess at the structure, which DFT may not use (18 atoms): 10 s on 4 vCPUs (AMD EPYC).", "r²SCAN+rVV10 single point (18 atoms, 32 k-points, spin-polarised): 11 s on 16 vCPUs (Intel Xeon).", "r²SCAN+rVV10 single point (18 atoms, 75 k-points): 18 s on 4 vCPUs (Intel Xeon).", "r²SCAN+rVV10 relaxation (18 atoms, 32 k-points, 7 steps): 16 s on 16 vCPUs (Intel Xeon).", "r²SCAN+rVV10 single point with band energies (18 atoms, 32 k-points, bands at 28 k-points): 8 s on 16 vCPUs (Intel Xeon).", "r²SCAN+rVV10 single point with band energies (18 atoms, 32 k-points, bands at 3 k-points): 16 s on 4 vCPUs (Intel Xeon).", "Together these used 12 vCPU-minutes."]}}